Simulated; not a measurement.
{"formula": "CoRu2Al3", "space_group": "P4/mmm", "property": "plasma frequency and Fermi velocity", "method": {"name": "r²SCAN", "program": "The DFT code and BoltzTraP2 26.3.1", "known_error": "In our tests on 28 metals, its plasma frequencies missed the measured ones by 13% in the median and were mostly too high, most of all in the magnets Fe and FeSn, at 1.7 and 2.6 times the measured."}, "notes": ["BoltzTraP2 interpolated the bands from 4284 irreducible k-points. The sums over the Fermi surface are at 300 K, without spin–orbit coupling. The plasma frequency is Drude's, unscreened. All electrons are taken to have one mean free path λ, which isn't calculated. Correlations that make electrons heavier are left out.", "These are the figures of the magnetic order that is given, and can change much with that order.", "The remaining notes are on the crystal's structure and ground state.", "r²SCAN puts the magnetic metals Cr, Fe and Co too low in energy beside many of their compounds, so one that has been made can seem unstable, most of all where that element is among its competing phases.", "r²SCAN can give a metal moments that are too large, or that the real one lacks, and can choose the wrong order."], "caution": "The crystal's structure or ground state is in some doubt; see the notes after the results.", "values": {"plasma_frequency_eV": 5.24, "rms_fermi_velocity_1e5_m_per_s": 4.54, "resistivity_times_mean_free_path_1e-16_ohm_m2": 9.4, "lowest_plasma_frequency_eV": 4.24, "highest_plasma_frequency_eV": 5.68, "resistivity_times_mean_free_path_along_best_axis_1e-16_ohm_m2": 8.17, "resistivity_times_mean_free_path_along_worst_axis_1e-16_ohm_m2": 13.4}, "structure": {"cell": {"a": 2.945, "c": 8.796}, "sites": [["Co", "1a", 0, 0, 0], ["Ru", "2g", 0, 0, 0.327], ["Al", "1d", 0.5, 0.5, 0.5], ["Al", "2h", 0.5, 0.5, 0.1594]], "relaxed_in": "r²SCAN", "starting_structure": "a calculated one from the Alexandria database"}, "ground_state": {"method": "r²SCAN", "program": "dft", "energy_above_hull_meV_per_atom": 22, "magnetic_order": "antiferromagnetic"}, "notes_on_the_results": {"notes": ["The plasma frequency is 5.68 eV in the ab plane and 4.24 along c, with a root mean square of 5.24. On their own k-mesh, these sums have 0.65 states per eV and atom at the Fermi level.", "The resistivity times λ is 8.17 × 10⁻¹⁶ Ω m² in the ab plane and 13.4 along c, with a harmonic mean of 9.40.", "The remaining notes are on the crystal's structure and ground state.", "Another structure of this formula, one built by analogy with a form of NiRu₂Al₃, in space group Cmmm, lies 8 meV per atom below the crystal.", "In its magnetic order, a distortion strains the crystal by up to 0.4%, which is averaged out in the structure that is given."]}, "run_times": {"this_property": ["r²SCAN single point with band energies, 17 runs (12 atoms, 576 k-points, spin-polarised): from 20 s (bands at 238 k-points) to 55 s (bands at 525 k-points) on 16 vCPUs, summing to 7.7 min.", "BoltzTraP2, band interpolation and Boltzmann transport, 4 runs (12 atoms): from 11 s (18 bands, 93 irreducible k-points) to 29 s (20 bands, 1,573 irreducible k-points) on 4 vCPUs (AMD EPYC), summing to 70 s.", "BoltzTraP2, band interpolation and Boltzmann transport (12 atoms, 20 bands, 4,284 irreducible k-points): 1.7 min on 32 vCPUs (AMD EPYC).", "Together these used 3.0 vCPU-hours."]}}